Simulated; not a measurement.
{"formula": "Zn2TeSe", "space_group": "P-4m2", "property": "phonon-limited carrier mobility", "of": {"carriers": "holes"}, "method": {"name": "Iterated Boltzmann equation with all phonons and electron–phonon matrix elements in PBEsol at the structure given, dipoles and quadrupoles included, on bands that our own script fitted to HSE06's, with spin–orbit coupling in the bands but not in the permittivities", "program": "ABINIT 10.8.3, and our DFT code for HSE06's bands", "known_error": "It leaves out defects, dopants and two-phonon scattering, and in our tests on ten mobilities it gave 0.7 to 3.2 times the measured value, and typically 1.7 times."}, "notes": ["The mobility is the ordered model's. Order can split the bands' edges, and scattering by disorder is left out, so the disordered alloy's may be several times lower.", "The conductivity mass is the harmonic mean over three axes.", "Values without an axis are means over directions.", "The acoustic phonons' share is that of the resistivity's mean over directions, on the coarser mesh of wavevectors.", "The remaining notes are on the crystal's structure and ground state.", "The gap in r²SCAN+rVV10 is typically 20 to 30% too narrow, by our tests.", "With spin–orbit coupling a gap in r²SCAN+rVV10 is usually too narrow, so it needn't be nearer the real one than the gap without."], "caution": "The crystal's structure or ground state is in some doubt; see the notes after the results.", "values": {"drift_mobility_300K_cm2_per_V_s": 170, "drift_mobility_by_axis_300K_cm2_per_V_s": {"a": 200, "c": 120}, "weighted_mobility_300K_cm2_per_V_s": 39, "diffusion_coefficient_300K_cm2_per_s": 4.4, "momentum_relaxation_time_300K_fs": 44, "acoustic_branches_share_of_resistance_to_nearest_5_percent": 5, "conductivity_mass_300K_in_electron_masses": 0.46, "conductivity_mass_by_axis_300K_in_electron_masses": {"a": 0.39, "c": 0.67}, "density_of_states_mass_of_all_valleys_300K_in_electron_masses": 0.38, "effective_density_of_states_300K_1e19_per_cm3": 0.58, "modelled_seebeck_coefficient_at_1e18_per_cm3_300K_microvolt_per_K": 360, "modelled_highest_power_factor_300K_microwatt_per_cm_K2": 7.6, "electronic_permittivity": 6.9, "static_permittivity": 9.7, "highest_phonon_energy_meV": 29}, "structure": {"cell": {"a": 4.152, "c": 5.847}, "sites": [["Zn", "2g", 0, 0.5, 0.2686], ["Te", "1a", 0, 0, 0], ["Se", "1c", 0.5, 0.5, 0.5]], "relaxed_in": "r²SCAN+rVV10", "starting_structure": "an ordered model of a disordered alloy, made by putting other elements into a structure from the Materials Project or the Crystallography Open Database and relaxing it with the learned potential PET-OMat"}, "ground_state": {"method": "r²SCAN+rVV10", "program": "our DFT code", "energy_above_hull_meV_per_atom": 25, "magnetic_order": "none"}, "notes_on_the_results": {"notes": ["The holes lie in one valley at Γ.", "The permittivities are PBEsol's, with its gap widened by 1.07 eV, as much as HSE06 widens it between PBEsol's edges. 1/ε∞ − 1/ε₀, together with the polar phonons' energy, sets how strongly those of long wavelength scatter. At shorter wavelengths the scattering keeps more of PBEsol's own screening.", "The Seebeck coefficient and the power factor are from a model with these carriers alone, in which the conductivity is a power of the energy, fitted to the Boltzmann equation's solution. The power factor is the highest within the doping that the model covers, at about 10¹⁹ per cm³. The model leaves out scattering by dopants, screening by their carriers, and phonon drag. In our tests on 19 samples of seven crystals, within the doping that it covers, the model gave 0.3 to 1.4 times the measured Seebeck coefficients, and typically 0.8 times. It gave 1.2 to 6 times four measured power factors. With a third as many wavevectors the power factor is 15% higher.", "With PBEsol's own bands (conductivity mass 0.48 mₑ) and electronic permittivity (8.3), the mobility would be about the same. With a third as many wavevectors for the carriers, the mobility changes by under 2%. That is for the mean. The coarser mesh gives 190 in the basal plane and 120 along c.", "The remaining notes are on the crystal's structure and ground state.", "Another structure of this formula, one from Alexandria in space group I-42d, lies 11 meV per atom below the crystal."]}, "run_times": {"this_property": ["ABINIT, PBEsol search for band valleys with its ground state (4 atoms, bands with spin–orbit coupling): 8.8 min on 32 vCPUs (AMD EPYC).", "ABINIT, PBEsol DFPT electron–phonon coupling with its ground state and iterative Boltzmann mobilities (4 atoms, 48-point q-mesh, k-meshes up to 50×50×38 near the band edge, bands with spin–orbit coupling): 86 min on 60 vCPUs (Intel Xeon)."]}}